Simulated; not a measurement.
{"formula": "NiSe2", "space_group": "Pa-3", "property": "sound speeds, the Debye temperature, and rough estimates of the thermal conductivity", "method": {"name": "Christoffel's equation for sound, starting from the crystal as relaxed in rVV10", "program": "VASP 6.6.1", "run_in": "rVV10", "by_quantity": ["Debye temperature, longitudinal speed of sound, transverse speed of sound: rVV10, from the elastic constants"], "in_general": "The elastic constants, from strained cells in the ground state's own method, give the speeds and the Debye temperature. Cahill's model gives the conductivity of a glass, and Slack's formula a rough one for the crystal, with no scattering calculated and the anharmonicity guessed from Poisson's ratio. In our test on 51 measured crystals, with r²SCAN's elastic constants, Slack's was typically off by a factor of 2.6, either way. The ground state's own program gives the stresses. Our own scripts fit the elastic constants to them, and apply the published formulas."}, "structure": {"cell": {"a": 6.031}, "sites": [["Ni", "4a", 0, 0, 0], ["Se", "8c", 0.3771, 0.3771, 0.3771]], "relaxed_in": "rVV10", "starting_structure": "a measured one from the Crystallography Open Database"}, "values": {"longitudinal_sound_speed_of_a_polycrystal_in_km/s": 4.35, "shear_sound_speed_of_a_polycrystal_in_km/s": 2.26, "Debye_mean_of_the_sound_speeds_in_km/s": 2.53, "highest_sound_speed_in_any_direction_in_km/s": 4.38, "lowest_sound_speed_in_any_direction_in_km/s": 2.2, "acoustic_impedance_of_a_polycrystal_in_MRayl": 28.5, "Debye_temperature_from_the_elastic_constants_in_K": 286, "least_lattice_thermal_conductivity_at_300_K_by_Cahill's_model_in_W/(m_K)": 0.66, "lattice_thermal_conductivity_at_300_K_by_Slack's_formula_in_W/(m_K)": null}, "notes_on_the_results": {"notes": ["Sound, from the elastic constants by VASP's rVV10: in a polycrystal 4.35 km/s lengthwise and 2.26 in shear, from a bulk modulus of 79.3 GPa, a shear modulus of 33.6 GPa and a density of 6.56 g/cm³. Its acoustic impedance is 28.5 MRayl.", "The three waves' speeds in km/s are 4.30, 2.31 and 2.31 along a. Over all directions they range from 2.20 to 4.38.", "Debye temperature: 286 K, from a mean speed of 2.53 km/s, which is over the single crystal's directions and weights the slowest waves most.", "Cahill's model gives 0.66 W/(m K) at 300 K for the conductivity that its lattice would have as a glass, which is roughly the least that it could have.", "In rVV10 it is a metal, whose electrons carry and scatter heat, so Slack's estimate is left out."]}, "run_times": {"this_calculation": ["The learned potential PET-OMat, finite-difference Hessian to precondition DFT's relaxation, 2 runs (12 atoms): 10 to 11 s each on 4 vCPUs (AMD EPYC).", "VASP, rVV10 relaxation in a fixed cell for the elastic constants, 2 runs (12 atoms, 10×10×10 k-mesh): 20 min (3 steps) and 36 min (4 steps) on 16 vCPUs (AMD EPYC).", "Together these used 15 vCPU-hours."]}}